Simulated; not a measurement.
{"formula": "CdSiAsP", "space_group": "I2_12_12_1", "property": "relaxed structure and formation energy", "method": {"name": "r²SCAN", "program": "dft", "known_error": "On compounds other than oxides and halides in our tests, it missed measured formation enthalpies by 0.06 eV per atom and volumes by 1.6% on average. Its competing phases and elements may have used any of our builds. Put on one zero, their energies agreed within 0.13 meV per atom in nine of ten, but about one magnetic run in fifty ended in another state."}, "notes": ["A learned potential took the relaxation's first steps, and DFT finished it. No distortion of lower symmetry was looked for, except any that an order of spins or orbitals brings, so the crystal may be unstable against one.", "The hull is built from a list of measured and predicted phases of these elements, in the same method. Most of those were relaxed by a learned potential and then loosely by DFT, which in a few left the potential's cell as it was.", "The formation energy is relative to hcp Cd, diamond Si, black As (not its usual form) and black P (measured enthalpies usually start from red P or else from white P, which lies higher).", "Our list of phases has no other structure of this formula, so none was compared.", "The gap in r²SCAN is typically 20 to 30% too narrow, by our tests."], "structure": {"cell": {"a": 5.766, "b": 5.846, "c": 10.705}, "sites": [["Cd", "4c", 0, 0.25, 0.1173], ["Si", "4c", 0, 0.25, 0.6208], ["As", "4a", 0.2884, 0, 0.25], ["P", "4b", 0.25, 0.5485, 0]], "relaxed_in": "r²SCAN", "before_relaxation": {"source": "a calculated one, made by putting other elements into a structure from the Materials Project or the Crystallography Open Database and relaxing it with the learned potential PET-OMat", "space_group": "I2_12_12_1", "cell": {"a": 5.803, "b": 5.895, "c": 10.841}, "sites": [["Cd", "4c", 0, 0.25, 0.1168], ["Si", "4c", 0, 0.25, 0.6203], ["As", "4a", 0.2875, 0, 0.25], ["P", "4b", 0.25, 0.5487, 0]]}}, "values": {"formation_energy_eV_per_atom": -0.241, "energy_above_hull_meV_per_atom": 6, "cohesive_energy_eV_per_atom": 3.24, "band_gap_eV": 1.49, "gap_is_direct": true, "least_direct_gap_eV": 1.49, "density_g_per_cm3": 4.54, "volume_Å3_per_atom": 22.55, "magnetic_order": "none", "dimensions_of_bonding": 3, "is_polar": false, "nearest_neighbours_Å": {"Si–P": 2.27, "Si–As": 2.35, "Cd–P": 2.59}, "neighbours": {"Cd": "2 P at 2.59 Å and 2 As at 2.63 Å [CdP₂As₂ tetrahedron, angles 104 to 122°]", "Si": "2 P at 2.27 Å and 2 As at 2.35 Å [SiP₂As₂ tetrahedron]", "As": "2 Si at 2.35 Å (118° apart) and 2 Cd at 2.63 Å", "P": "2 Si at 2.27 Å (117° apart) and 2 Cd at 2.59 Å"}, "shortest_distances_of_other_pairs_Å": {"Cd–Cd": 3.82, "Si–Si": 3.87, "Cd–Si": 3.88}, "lowest_mixture_of_other_formulas": [{"formula": "CdSiAs2", "space_group": "I-42d", "share_of_atoms": 0.5, "formation_energy_eV_per_atom": -0.204, "structure_is_from": "the Materials Project"}, {"formula": "CdSiP2", "space_group": "I-42d", "share_of_atoms": 0.5, "formation_energy_eV_per_atom": -0.29, "structure_is_from": "the Materials Project"}], "energy_above_that_mixture_meV_per_atom": 6}, "notes_on_the_results": {"notes": ["Through its 2 As and 2 P, Cd shares corners with 4 Cd (Cd–P/As–Cd 95 to 102°) and 8 Si. Through its 2 As and 2 P, Si shares corners with 8 Cd and 4 Si (Si–P/As–Si 117 to 118°).", "No moments survive from a start with parallel spins.", "The band gap is direct, at Γ."]}, "run_times": {"relaxation_and_ground_state": ["r²SCAN single point, 2 runs (8 atoms): 12 s (72 k-points, spin-polarised) and 17 s (240 k-points) on 4 vCPUs (AMD EPYC).", "r²SCAN relaxation (8 atoms, 72 k-points, 5 steps): 17 s on 4 vCPUs (AMD EPYC).", "r²SCAN single point with band energies, 2 runs (8 atoms, 72 k-points): 8 s (bands at 4 k-points) and 15 s (bands at 76 k-points) on 4 vCPUs (AMD EPYC).", "Together these used 4.6 vCPU-minutes."]}}